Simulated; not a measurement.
{"step": "cyclo[CCH(O)CHCHCHCH]* + O* → cyclo[CCCH(O)CHCHCH]* + OH*", "face": "Ru(10-11)", "about": "Part of a network of reactions for the thermal atomic layer deposition of Ru on itself. The slab was cut from the crystal at rev-vdW-DF2's lattice (a = 2.711, c = 4.276 Å), and is 6.5 Å thick, with its lowest 50% of atoms held. In rev-vdW-DF2 its surface energy is 10% above that of the lowest face that was tried, (0001). In rev-vdW-DF2's tests of this slab with Cl, CO and an adatom, a finer k-mesh than the energies' moved an energy of adsorption by up to 0.02 eV (1.0%), a wider cell (where the site was the same) by 0.008 eV (0.4%), and more held layers by 0.09 eV (4.8%), where the percentages are of those energies' mean size.", "method": "Plane-wave PAW DFT in our DFT code. rev-vdW-DF2 made the structures and vibrations, from starts that learned potentials proposed, and r²SCAN+rVV10, optB88-vdW and RPBE are single points on those structures. optB88-vdW is close kin to rev-vdW-DF2, so their agreement shows little, and RPBE has no dispersion, so it binds large fragments too weakly. A star marks what is adsorbed. Each fragment is alone in its cell on a clean face, where a film that grows is crowded and rough. Energies are electronic, with no zero-point energy unless they say so. The slab is Ru56, with its lowest 28 atoms held, in a cell of 0.93 nm² by 22.5 Å, with a dipole correction. Its k-mesh is 2×2 shifted for structures and 3×3 for energies, which are extrapolated from a Gaussian smearing of 0.2 eV. Each energy had a search for lower electronic states. rev-vdW-DF2's also tested for a magnet, and the other methods have spin only where it found one. Wavenumbers are with the slab held still, so by the reduced mass the stretch of a bond to one of its atoms is too low, by up to about half where that atom is much the lighter. Reactants and products are each at their lowest found, and apart, from runs that aren't among those timed here. Atoms count as bonded within 1.22 times the sum of their covalent radii plus 0.1 Å, and hollows of different stacking aren't told apart.", "search": "The learned potential PET-MAD began 18 scans and 40 guesses with the bonds half made, and refined the lowest, which it also tried at 24 other places. Another learned potential climbed from 32 copies of the lowest tops. DFT tried 1 of the lowest paths, and a lower one may exist. Moves between sites and conformers are taken to be faster than the step. One calculator jumped between all these structures, which is the likely cause of any warning on its trajectory's energy.", "known_errors": ["Against 15 barriers of small molecules on Ru, Rh, Ir and NiAl, derived from measurements (three are those of functionals that match molecular beams, one of them RPBE), the mean absolute error was 0.41 eV (46% of the mean size) in rev-vdW-DF2, 0.50 (55%) in r²SCAN+rVV10, 0.35 (39%) in optB88-vdW and 0.16 (18%) in RPBE. On average rev-vdW-DF2 put the 7 from the gas 0.56 eV (77%) too low, the 5 splittings on the surface 0.29 eV (31%) too low and the 3 recombinations 0.28 eV (22%) too high. In rev-vdW-DF2, 29 differences between them of over 0.2 eV (0.87 on average) were 58% off, and 86% had the right sign. So rev-vdW-DF2 missed our pass mark (0.2 eV and 25%, with differences under 50% off and 85% right in sign). RPBE met it. Trends between faces are barely tested. No measured case had a halogen, a precursor or a large ligand, or was on Mo or a silicide.", "A random 162 steps were searched again on PET-MAD alone, about three times as hard and from another seed. In rev-vdW-DF2 its top was over 0.1 eV lower (about 14% of a typical barrier) in 24, and that much higher in 11. Only 10 of the lower ones were converged saddles that lead to the products, and those were at most 0.5 eV lower.", "As a test of the program alone, VASP made r²SCAN+rVV10 single points on the same structures for 1099 steps of smaller fragments without spin. Its barriers differed from our DFT code's by a mean 0.004 eV (0.6% of their mean size), and by at most 0.03."], "outcome": "The top is a saddle that was converged on DFT's forces, with a negative curvature along its mode. DFT relaxations from its two sides gave the structures before and after it. Those could stop at 0.05 eV/Å, so either may be a shelf and no true minimum.", "top_above_the_reactants_eV": {"rev-vdW-DF2": 1.55, "r²SCAN+rVV10": 1.63, "optB88-vdW": 1.59, "RPBE": 1.58, "range": "0.08 eV, 5% of their mean size (0.08 eV without RPBE)"}, "reaction_energy_eV": {"rev-vdW-DF2": 0.55, "r²SCAN+rVV10": 0.52, "optB88-vdW": 0.57, "RPBE": 0.6, "range": "0.08 eV, 14% of their mean size (0.05 eV without RPBE)", "signs": "agree"}, "rates": {"about": "By transition-state theory, at kT/h over the highest in free energy of the top and the two sides, with no tunnelling, diffusion or count of equivalent paths. Where two fragments meet, a constant is per site, and is to be multiplied by both coverages. The adsorbate's atoms vibrate harmonically on a rigid slab, with imaginary modes and those under 50 cm⁻¹ raised to that, which understates the entropy of what is loosely bound.", "°C": [200, 300, 400], "forward": {"rev-vdW-DF2_zero_point_change_to_the_top_eV": -0.12, "rev-vdW-DF2_prefactor_over_the_top_at_300_°C_per_s": "6.4e+12", "log10_rate_constant_per_s": {"rev-vdW-DF2": [-2.6, 0.2, 2.1], "r²SCAN+rVV10": [-3.3, -0.5, 1.5], "optB88-vdW": [-2.9, -0.1, 1.8], "RPBE": [-2.8, -0.1, 1.9], "range": [0.7, 0.7, 0.6], "range_without_RPBE": [0.7, 0.7, 0.6]}}, "backward": {"rev-vdW-DF2_zero_point_change_to_the_top_eV": -0.1, "rev-vdW-DF2_prefactor_over_the_top_at_300_°C_per_s": "3.2e+12", "log10_rate_constant_per_s": {"rev-vdW-DF2": [2.9, 4.5, 5.7], "r²SCAN+rVV10": [1.8, 3.6, 4.9], "optB88-vdW": [2.7, 4.4, 5.6], "RPBE": [3.1, 4.7, 5.9], "range": [1.3, 1.1, 1.0], "range_without_RPBE": [1.1, 0.9, 0.8]}}}, "in_rev-vdW-DF2": {"apart": {"cyclo[CCH(O)CHCHCHCH]*": "O to 2 Ru; C to 2 Ru (×2); C to 1 Ru (×3)", "O*": "O to 3 Ru", "OH*": "O to 3 Ru", "cyclo[CCCH(O)CHCHCH]*": "O to 2 Ru; C to 2 Ru (×2); C to 1 Ru (×3)"}, "along_the_path": {"before": {"eV_against_the_top_on_the_structures_mesh": -1.54, "parting_C5–H6_Å": 1.12, "forming_H6–O13_Å": 3.06, "bonded": "O to 2 Ru; C to 2 Ru; C to 1 Ru (×4); O to 3 Ru"}, "top": {"eV_against_the_top_on_the_structures_mesh": 0.0, "parting_C5–H6_Å": 1.38, "forming_H6–O13_Å": 1.26, "bonded": "O to 2 Ru (×2); C to 2 Ru (×2); C to 1 Ru (×3)"}, "after": {"eV_against_the_top_on_the_structures_mesh": -0.85, "parting_C5–H6_Å": 3.89, "forming_H6–O13_Å": 0.97, "bonded": "O to 2 Ru; C to 2 Ru (×2); C to 1 Ru (×3); O to 3 Ru"}}, "at_the_top": {"bonds_to_the_slab_Å": {"O1–Ru(s)": [2.03, 2.22], "C4–Ru(s)": [2.0, 2.14], "C5–Ru(s)": [2.24, 2.37], "C7–Ru(s)": [2.18], "C9–Ru(s)": [2.41], "C11–Ru(s)": [2.23], "O13–Ru(s)": [1.93, 2.06]}, "own_bonds_Å": {"O1–C2": 1.45, "C2–C4": 1.5, "C4–C5": 1.45, "C5–H6": 1.38, "C5–C7": 1.47, "C7–C9": 1.46, "C2–C11": 1.54, "C9–C11": 1.44}, "bader_charge_e": -1.76, "bader_charges_e": {"O1": -0.95, "C2": 0.49, "C4": -0.28, "C5": -0.36, "C7": -0.12, "C9": -0.12, "C11": -0.13, "O13": -0.89}, "work_function_eV": {"clean": 5.2, "with_it": 4.62}, "d_band_centre_of_the_bonded_atoms_when_clean_eV": -1.38, "largest_move_of_a_slab_atom_Å": 0.3, "wavenumbers_cm-1": "1541i 131 182 231 265 333 354 372 415 441 460 483 522 536 566 589 666 736 786 809 861 899 902 935 955 1053 1088 1109 1196 1224 1241 1286 1316 1368 1427 2856 3011 3032 3074", "structure_Å": "O1 0.00 0.00 1.50; C2 0.55 -1.18 2.14; H3 0.19 -1.15 3.20; C4 0.09 -2.40 1.41; C5 0.79 -3.68 1.52; H6 -0.41 -4.34 1.73; C7 2.17 -3.67 2.01; H8 2.54 -4.52 2.60; C9 2.81 -2.38 2.20; H10 3.80 -2.37 2.68; C11 2.09 -1.14 2.10; H12 2.52 -0.29 2.64; O13 -1.65 -4.25 1.57; Ru(s) 0.85 0.13 -0.34; Ru(s) -1.74 0.09 0.13; Ru(s) 0.84 -2.59 -0.44; Ru(s) -1.72 -2.63 0.30; Ru(s) 0.84 -5.29 -0.22; Ru(s) 3.12 -3.94 0.07; Ru(s) 3.09 -1.20 0.12; Ru(s) -1.84 -5.42 0.05"}}, "run_times": ["a search for a fragment's poses with the learned potential PET-MAD (68 atoms): 511 s on 16 vCPUs (AMD EPYC).", "a search for a step's saddles with the learned potential PET-MAD (69 atoms): 1,171 s on 16 vCPUs (Intel Xeon).", "rev-vdW-DF2 search for a saddle and its ends in our DFT code, with the learned potential PET-MAD choosing the steps (69 atoms): 766 s on 16 vCPUs (Intel Xeon).", "rev-vdW-DF2 relaxation of a slab in our DFT code (56 atoms): 27 s on 16 vCPUs (AMD EPYC).", "rev-vdW-DF2 single point on a slab in our DFT code, with a search for lower electronic states, 3 runs (56 to 69 atoms): 19 to 246 s each on 16 vCPUs (AMD EPYC).", "r²SCAN+rVV10 single point on a slab in our DFT code, with a search for lower electronic states, 2 runs (56 to 69 atoms): 134 to 182 s each on 16 vCPUs (AMD EPYC, Intel Xeon).", "optB88-vdW single point on a slab in our DFT code, with a search for lower electronic states, 2 runs (56 to 69 atoms): 45 to 114 s each on 16 vCPUs (AMD EPYC, Intel Xeon).", "RPBE single point on a slab in our DFT code, with a search for lower electronic states, 2 runs (56 to 69 atoms): 32 to 65 s each on 16 vCPUs (AMD EPYC, Intel Xeon).", "searches for saddles and their ends with a learned potential, and not DFT (69 atoms): 12 s on one shared H100.", "rev-vdW-DF2 force constants of an adsorbate by finite differences in our DFT code, 3 runs (69 atoms): 377 to 1,324 s each on 16 vCPUs (AMD EPYC, Intel Xeon)."]}